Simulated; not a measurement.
{"conductor": "W2N (fcc metal with ordered N in half of its octahedral holes)", "space_group": "I4_1/amd (141)", "shape": "a free-standing wire along [100]", "atoms_in_the_bare_cut's_repeat": "W16N8", "nominal_diameter_nm_at_r²SCAN's_lattice": 0.93, "series": ["The wires of W2N (fcc metal with ordered N in half of its octahedral holes) along [100]"], "about": "The ballistic conductance counts the channels that are open along the current, with the atoms at rest. It's the most that this perfect periodic structure could pass, with ideal contacts, and isn't a resistivity: a real line conducts far less once it's longer than a mean free path, and roughness can scatter its surface's states most.", "method": "Plane-wave PAW DFT in VASP, in r²SCAN, PBEsol, RPBE and PBEsol+SOC, at 450 eV, with the datasets N and W_sv, about 11 Å of vacuum and no dipole correction. The structure is r²SCAN's, and in PBEsol and RPBE it's scaled evenly to that method's own bulk volume, without being relaxed again. PBEsol+SOC adds spin–orbit coupling to PBEsol's converged potential, without further self-consistency. The self-consistent run, which gives the work function, has a Gaussian smearing of 0.06 eV, and k-points that span 60 Å or more. In its fixed potential we took the bands and their slopes at 41 k-points in r²SCAN, on a mesh that is 3 times as fine near the Fermi level. Our own script then continued each level linearly across its cell of that mesh, found the chemical potential at 300 K, and averaged the number of open channels over the electrons' energies. The bulk's values are calculated likewise, along the same direction. The nominal diameter and cross-section are those of a cylinder that holds the conductor's atoms at the bulk's mean volume for an atom. The excess energy is at 0 K, over as much of the bulk crystal as its atoms make. 1 fΩ m² is 10⁻¹⁵ Ω m², and one quantum is 77.5 µS.", "structure_found_by": "Of the round cuts of about this diameter through the crystal, we took the one that breaks the fewest bonds for its girth and keeps near the formula, by a count of bonds and not by DFT. It keeps r²SCAN's bulk lattice along its axis, in the shortest repeat. PBEsol relaxed all its atoms, both as cut and from a shaken start with no symmetry. The shaken one ended no lower, to within 8 meV, so r²SCAN then relaxed the other. Longer repeats and other packings weren't searched, so it needn't be the lowest form, and a real wire might reconstruct or break up. r²SCAN's relaxation has 0.1 eV of smearing, and k-points that span 80 Å or more. With those it also tried a start with parallel moments and one with mixed signs. No moment of 0.1 μB stayed that lowers the cell by 3 meV, so the final runs start with no spin. r²SCAN was also searched again with its final run's settings, from parallel and mixed moments, and the lowest settled state is taken if it's over 3 meV lower, in that method alone and with no further relaxation.", "tests": "Our sums gave free electrons' exact conductance within 1% in one, two and three dimensions, but they can miscount at a node or a small gap, usually upwards, unless the mesh there is very fine. Several metals' bulk conductances are within about 1% of those that a second code, our DFT code, gave by another method, and CoSi's and CuAl2's within 3%. A finer mesh moved most tested bulks' by at most about 1%. In six wires, of Cu, Ru, Mo, NiAl, CoSi and NbAs, a cutoff of 600 eV, 5 Å more vacuum or denser k-points in the self-consistent run moved r²SCAN's conductance by at most 1.3%, its excess energy by 0.2% and its work function by 0.09 eV (2%). Two other settings matter more. ", "lab_check": "The conductance hasn't been checked against measurements. The work functions missed our check, on 24 clean faces of ten elements, in films of 1.5 nm or more, against Derry, Kern and Worth's recommended values (as arXiv:1902.07811 quotes them). On average r²SCAN's were 0.28 eV (5.9%) off, PBEsol's 0.20 eV (4.2%) and RPBE's 0.41 eV (8.7%), mostly too low, where our mark was 5%. Their changes between faces were 38 to 43% off, against a mark of 35%, though about 89% had the right sign.", "results": {"r²SCAN": {"ballistic_conductance_along": {"[100]": {"in_quanta_of_2e2_over_h": 4.1, "per_area_of_the_cross_section_per_fOhm_m2": 0.471, "the_bulk's_per_fOhm_m2": 0.879, "over_the_bulk's": 0.536, "quanta_with_the_chemical_potential_shifted_by_eV": {"-0.2": 4.44, "-0.1": 3.99, "+0.1": 4.88, "+0.2": 5.33}, "conductivity_over_the_bulk's_if_all_states_had_one_lifetime": 0.426}}, "density_of_states_at_the_chemical_potential_per_eV_and_atom_of_the_conductor": 0.438, "the_bulk's_density_of_states": 0.504, "work_function_eV": 3.7, "excess_energy_eV_per_atom": 0.853, "excess_energy_per_nominal_surface_J_m2": 2.62}, "PBEsol": {"lengths_scaled_by": 0.9955, "ballistic_conductance_along": {"[100]": {"in_quanta_of_2e2_over_h": 4.47, "per_area_of_the_cross_section_per_fOhm_m2": 0.517, "the_bulk's_per_fOhm_m2": 0.917, "over_the_bulk's": 0.564, "quanta_with_the_chemical_potential_shifted_by_eV": {"-0.2": 4.89, "-0.1": 4.08, "+0.1": 5.06, "+0.2": 5.26}, "conductivity_over_the_bulk's_if_all_states_had_one_lifetime": 0.408}}, "density_of_states_at_the_chemical_potential_per_eV_and_atom_of_the_conductor": 0.486, "the_bulk's_density_of_states": 0.529, "work_function_eV": 3.84, "excess_energy_eV_per_atom": 0.905, "excess_energy_per_nominal_surface_J_m2": 2.81}, "RPBE": {"lengths_scaled_by": 1.0084, "ballistic_conductance_along": {"[100]": {"in_quanta_of_2e2_over_h": 4.34, "per_area_of_the_cross_section_per_fOhm_m2": 0.49, "the_bulk's_per_fOhm_m2": 0.883, "over_the_bulk's": 0.555, "quanta_with_the_chemical_potential_shifted_by_eV": {"-0.2": 4.78, "-0.1": 4.05, "+0.1": 5.04, "+0.2": 5.11}, "conductivity_over_the_bulk's_if_all_states_had_one_lifetime": 0.416}}, "density_of_states_at_the_chemical_potential_per_eV_and_atom_of_the_conductor": 0.49, "the_bulk's_density_of_states": 0.553, "work_function_eV": 3.62, "excess_energy_eV_per_atom": 0.72, "excess_energy_per_nominal_surface_J_m2": 2.17}, "PBEsol+SOC": {"lengths_scaled_by": 0.9955, "ballistic_conductance_along": {"[100]": {"in_quanta_of_2e2_over_h": 3.81, "per_area_of_the_cross_section_per_fOhm_m2": 0.442, "the_bulk's_per_fOhm_m2": 0.89, "over_the_bulk's": 0.496, "quanta_with_the_chemical_potential_shifted_by_eV": {"-0.2": 4.01, "-0.1": 3.85, "+0.1": 4.71, "+0.2": 3.32}, "conductivity_over_the_bulk's_if_all_states_had_one_lifetime": 0.36}}, "density_of_states_at_the_chemical_potential_per_eV_and_atom_of_the_conductor": 0.446, "the_bulk's_density_of_states": 0.569}}, "agreement_on_the_conductance_per_area": {"[100]": {"range_across_methods_as_percent_of_their_mean": 16, "it_is": "below the bulk's in every method"}}, "inside_the_wire": {"about": "In r²SCAN. The shares of the conductance along [100] weigh each state by its projections on the atoms' spheres, which favour d orbitals.", "a_bond_joins_atoms_of_the_ideal_cut_within_A": 2.53, "percent_of_the_bulk's_bonds_lost": 17, "mean_change_in_a_bond's_length_percent": 0.5, "widest_distance_across_between_nuclei_A": 8.7, "percent_of_atoms_that_lost_a_bond": 50, "percent_of_the_conductance_on_those": 36}, "structure_in_r²SCAN": {"repeat_A": [[4.2964, 0.0, 0.0]], "currents'_directions": {"[100]": [1.0, 0.0, 0.0]}, "atoms_A": [["W", 2.148, 3.805, 7.617], ["N", 0.0, 3.917, 7.695], ["W", 0.0, 3.909, 9.822], ["W", 2.148, 6.145, 9.617], ["N", 0.0, 6.033, 9.539], ["W", 0.0, 6.041, 7.412], ["W", 2.148, 3.932, 11.427], ["W", 2.148, 6.018, 5.807], ["N", 2.147, 3.939, 5.271], ["W", 2.149, 1.839, 9.521], ["N", 0.0, 1.469, 9.54], ["N", 2.149, 6.011, 11.963], ["W", -0.001, 4.009, 5.663], ["W", 0.0, 1.9, 7.521], ["W", 0.001, 5.941, 11.571], ["W", 2.148, 8.111, 7.713], ["N", 0.0, 8.481, 7.694], ["W", 0.0, 8.05, 9.713], ["W", 2.148, 1.977, 6.014], ["N", 2.149, 1.879, 11.678], ["W", 0.001, 2.034, 11.457], ["W", 2.148, 7.973, 11.22], ["N", 2.147, 8.071, 5.556], ["W", -0.001, 7.916, 5.777]]}, "run_times": ["r²SCAN relaxation of a bulk crystal, in VASP, 2 runs (6 atoms): 112 to 322 s each on 16 vCPUs (AMD EPYC).", "r²SCAN bands of a bulk crystal, in VASP (6 atoms): 611 s on 32 vCPUs (AMD EPYC).", "PBEsol relaxation of a bulk crystal, in VASP, 2 runs (6 atoms): 56 to 221 s each on 16 vCPUs (AMD EPYC).", "PBEsol bands of a bulk crystal, in VASP (6 atoms): 318 s on 32 vCPUs (AMD EPYC).", "RPBE relaxation of a bulk crystal, in VASP, 2 runs (6 atoms): 102 to 159 s each on 16 vCPUs (AMD EPYC).", "RPBE bands of a bulk crystal, in VASP (6 atoms): 230 s on 32 vCPUs (AMD EPYC).", "PBEsol bands with spin–orbit coupling of a bulk crystal, in VASP (6 atoms): 969 s on 32 vCPUs (AMD EPYC).", "PBEsol relaxation of a wire, in VASP, 2 runs (24 atoms): 561 to 802 s each on 32 vCPUs (Intel Xeon).", "r²SCAN relaxation of a wire, in VASP (24 atoms): 1,178 s on 32 vCPUs (AMD EPYC).", "r²SCAN single point of a wire, in VASP, 4 runs (24 atoms): 1,199 to 2,599 s each on 32 vCPUs (AMD EPYC).", "r²SCAN bands of a wire, in VASP (24 atoms): 1,614 s on 32 vCPUs (AMD EPYC).", "r²SCAN single point of a bulk crystal, in VASP (6 atoms): 413 s on 16 vCPUs (AMD EPYC).", "PBEsol bands of a wire, in VASP (24 atoms): 942 s on 32 vCPUs (AMD EPYC).", "PBEsol single point of a bulk crystal, in VASP (6 atoms): 106 s on 16 vCPUs (Intel Xeon).", "RPBE bands of a wire, in VASP (24 atoms): 891 s on 32 vCPUs (AMD EPYC).", "RPBE single point of a bulk crystal, in VASP (6 atoms): 211 s on 16 vCPUs (AMD EPYC).", "PBEsol bands with spin–orbit coupling of a wire, in VASP (24 atoms): 3,764 s on 32 vCPUs (AMD EPYC)."]}